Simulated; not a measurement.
{"formula": "KAgSeO4", "space_group": "P31c", "property": "electric field gradients and quadrupole couplings", "method": {"name": "r²SCAN", "program": "dft", "known_error": "In our tests on 74 crystals, 83 quadrupole couplings of various elements lay typically 10% from the measured ones, and within 25% four times in five, though small ones can be far off."}, "notes": ["The gradients are for atoms at rest. Vzz is the tensor's principal value of largest size. A coupling is the size of eQVzz/h, for the isotope's tabulated quadrupole moment Q (Stone, IAEA, INDC(NDS)-0833, 2021). A site's number counts its element's sites in the structure's order.", "The remaining notes are on the crystal's structure and ground state.", "r²SCAN puts Cu's and Ag's filled d levels too high, so such a compound's gap is typically 0.8 to 1.5 eV too narrow, and can close."], "structure": {"cell": {"a": 5.588, "c": 9.196}, "sites": [["K", "2a", 0, 0, 0], ["Ag", "2b", "1/3", "2/3", 0.2309], ["Se", "2b", "1/3", "2/3", 0.7951], ["O", "2b", "1/3", "2/3", 0.9734], ["O", "6c", 0.0923, 0.3593, 0.7362]], "relaxed_in": "r²SCAN", "starting_structure": "a calculated one, made by putting other elements into a structure from the Materials Project or the Crystallography Open Database and relaxing it with the learned potential PET-OMat"}, "values": {"sites": {"K": {"Vzz_1e21_V_per_m2": -2.02, "asymmetry": 0.0, "Vzz_axis": "along c", "isotope": "39K", "quadrupole_coupling_size_MHz": 2.95, "highest_NQR_line_MHz": 1.47}, "Ag": {"Vzz_1e21_V_per_m2": 9.13, "asymmetry": 0.0}, "Se": {"Vzz_1e21_V_per_m2": -1.22, "asymmetry": 0.0}, "O1": {"Vzz_1e21_V_per_m2": 17.7, "asymmetry": 0.0, "isotope": "17O", "quadrupole_coupling_size_MHz": 11.0, "highest_NQR_line_MHz": 3.29}, "O2": {"Vzz_1e21_V_per_m2": 16.4, "asymmetry": 0.26, "isotope": "17O", "quadrupole_coupling_size_MHz": 10.2, "highest_NQR_line_MHz": 3.01}}}, "ground_state": {"method": "r²SCAN", "program": "dft", "energy_above_hull_meV_per_atom": 32, "magnetic_order": "none"}, "run_times": {"this_property": ["r²SCAN single point with electric field gradients (14 atoms, 196 k-points): 32 s on 4 vCPUs (Intel Xeon)."]}}